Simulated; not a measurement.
{"formula": "BaLaCuSeS2", "space_group": "Cmcm", "property": "electronic permittivity and Born charges", "method": {"name": "HSE06 perturbation theory, with the ions held, on the structure from r²SCAN+rVV10", "program": "dft", "known_error": "In our tests of HSE06 on 19 crystals without moments, the electronic permittivity was typically 2% from the measured one, and at worst 35% too low."}, "notes": ["The indices and the reflectance, at normal incidence, hold well below the gap and above the vibrations, and the polarisability is by Clausius and Mossotti's relation. A single permittivity is a mean over directions, and the single index and the reflectance follow from the mean electronic permittivity. The principal indices are listed lowest first, and the birefringence is their spread.", "Tensors have x along a and y in the plane of a and b, and a Born tensor is that of the atom at its site's listed position, with a row for each direction of the field.", "The structure's stability wasn't tested in HSE06.", "The remaining notes are on the crystal's structure and ground state.", "r²SCAN+rVV10 puts Cu's and Ag's filled d levels too high, so such a compound's gap is typically 0.6 to 1.1 eV too narrow, and can close."], "caution": "Some of these results are doubtful; see the notes after them.", "structure": {"cell": {"a": 4.173, "b": 13.638, "c": 11.053}, "sites": [["Ba", "4c", 0, 0.2444, 0.25], ["La", "4a", 0, 0, 0], ["Cu", "4c", 0, 0.5321, 0.25], ["Se", "4c", 0, 0.9252, 0.25], ["S", "8f", 0, 0.3683, 0.5791]], "relaxed_in": "r²SCAN+rVV10", "starting_structure": "a calculated one from the Open Quantum Materials Database"}, "values": {"electronic_permittivity": 5.64, "refractive_index": 2.37, "principal_refractive_indices": [2.263, 2.417, 2.441], "birefringence": 0.178, "reflectance_below_the_gap": 0.166, "electronic_polarisability_Å3_per_formula_unit": 22.8, "electronic_permittivity_tensor": [[5.96, 0, 0], [0, 5.12, 0], [0, 0, 5.84]], "born_charges_e": [{"site": "Ba", "mean": 2.86, "tensor": [[2.83, 0, 0], [0, 3.48, 0], [0, 0, 2.26]]}, {"site": "La", "mean": 3.9, "tensor": [[4.41, 0, 0], [0, 2.39, 0.2], [0, 0.56, 4.88]]}, {"site": "Cu", "mean": 0.46, "tensor": [[0.65, 0, 0], [0, 0.42, 0], [0, 0, 0.29]]}, {"site": "Se", "mean": -2.35, "tensor": [[-2.12, 0, 0], [0, -1.97, 0], [0, 0, -2.95]]}, {"site": "S", "mean": -2.43, "tensor": [[-2.89, 0, 0], [0, -2.16, 0.35], [0, 0.55, -2.24]]}]}, "ground_state": {"method": "r²SCAN+rVV10", "program": "dft", "energy_above_hull_meV_per_atom": 27, "magnetic_order": "none"}, "notes_on_the_results": {"notes": ["Those differ slightly, which adds to the error of any difference between the runs, and can by itself fail a check.", "The field's k-mesh was a little too coarse. So HSE06's response is corrected by two thirds of the change that r²SCAN shows from that mesh to a converged one, since HSE06's electronic permittivity changed by about that share in our tests. Uncorrected, the mean electronic permittivity is 5.56."]}, "run_times": {"this_property": ["HSE06 single point (12 atoms, 20 k-points): 14 s on 16 vCPUs (AMD EPYC).", "HSE06 DFPT permittivity and Born charges with their ground state (12 atoms, 20 k-points): 20 min on 16 vCPUs (AMD EPYC).", "r²SCAN DFPT permittivity and Born charges with their ground state (12 atoms, 20 k-points): 49 s on 16 vCPUs (AMD EPYC).", "r²SCAN DFPT permittivity and Born charges with their ground state (12 atoms, 81 k-points, further k-points of its own for the field's response): 33 s on 16 vCPUs (AMD EPYC).", "Together these used 5.8 vCPU-hours."]}}